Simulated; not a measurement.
{"material": "amorphous Sn₅₄Zn₃₅In₁₁ oxide", "family": "amorphous oxide semiconductors", "design": {"base": "Sn", "second": "Zn", "second_percent": 35, "third": "In", "third_percent": 11, "fourth": null, "fourth_percent": 0}, "nominal_atomic_percent": {"In": 4.24, "O": 61.46, "Sn": 20.81, "Zn": 13.49}, "method": "One cell of this glass, which learned potentials quenched from the melt and DFT then relaxed. One cell's values scatter about the glass's. Springs kept the hot anions from pairing. So fast a quench leaves more disorder than a real glass has, and the composition may really crystallise or unmix. VASP then calculated the cells in r²SCAN+rVV10 at one k-point, without spin. A cell counts as relaxed if no force is over 0.15 eV/Å. A learned potential proposes how the ions follow a strain or a field, and directions in which it slides are pinned. That can leave one cell's modulus a fifth too high. The moduli are Voigt's averages, an upper bound. Neighbours are counted within 1.32 times the cation's usual distance to its three nearest anions, and their means are over the cations. The mean bond length averages each kind of bond's median. The formation energy is from the elements' crystals and molecules, whose runs had their own cutoff and k-meshes, with no correction. The electrons' responses are plain r²SCAN's. ε∞ is from our DFT code, by perturbation theory on a 3×3×3 mesh, with the cells as VASP had relaxed them. The ions' part of κ is VASP's, with Born charges from a finite field at one k-point. The spectrum is VASP's, of independent electrons on a 3×3×3 mesh, with the empty bands raised by HSE06's shift. Tauc's line is fitted where α is 30,000 to 200,000 per cm, and no gap is given where it ends well below the cells' lowest transitions. The index is at 633 nm, from our DFT code's ε∞, with that spectrum's dispersion.", "check_against_measurements": {"summary": "Against measurements on dense films and bulk glasses of oxides and oxynitrides, this method's mean error, and its root-mean-square error in a change, were: density 1% low and 5% (45 cases); Young's modulus 18% low and 21% (29 cases); index 1% high and 3% (34 cases); dielectric constant κ 3% low and 37% (76 cases); Tauc gap 13% low and 23% (31 cases, and 1 with no value). Over amorphous materials of all sorts, they were 1% high and 2% for 50 bond lengths, and 1% high and 13% for 53 coordination numbers. No formation energy or thermal conductivity was compared. Those cases had ε∞ from VASP's finite field at one k-point, so the index and κ with our DFT code's ε∞ haven't been compared with measurements.", "properties": {"density": {"bar": "met", "least_change_taken_as_resolved": "12%"}, "Young's modulus": {"bar": "missed, with an error in a change of 21% (23% among films), against a bar of 11% and 64% for predicting no change", "least_change_taken_as_resolved": "26%"}, "refractive index": {"bar": "missed, with an error in a change of 4.1% among films, against a bar of 3.5% and 19% for predicting no change", "least_change_taken_as_resolved": "7%"}, "dielectric constant κ": {"bar": "missed, with an error in a change of 37% (45% among films), against a bar of 15% and 90% for predicting no change", "least_change_taken_as_resolved": "57%"}, "mean bond length": {"bar": "missed, with an error in a change of 2.7% among films, against a bar of 2% and 22% for predicting no change", "least_change_taken_as_resolved": "4%"}, "mean coordination number": {"bar": "missed, with an error in a change of 13% (15% among films), against a bar of 10% and 69% for predicting no change", "least_change_taken_as_resolved": "17%"}}}, "atoms_in_the_cell": {"In": 4, "O": 61, "Sn": 21, "Zn": 13}, "density_g_per_cm3": 6.446, "youngs_modulus_gpa": 128.071, "mean_coordination": 5.526, "mean_bond_length_angstrom": 2.063, "formation_energy_ev_per_atom": -1.726, "static_dielectric_constant": 15.056, "refractive_index": 2.144, "bulk_modulus_gpa": 114.681, "shear_modulus_gpa": 48.738, "electronic_dielectric_constant": 4.332, "hse06_gap_between_levels_at_gamma_ev": 2.076, "failures": [], "structure_from_the_learned_potential": {"cubic_cell_side_angstrom": 10.747, "positions_angstrom": {"In": [[10.363, 5.183, 7.754], [4.976, 9.072, 5.673], [9.258, 8.647, 7.072], [0.361, 0.44, 10.465]], "O": [[4.513, 2.218, 3.709], [2.317, 3.113, 9.797], [6.965, 2.164, 6.698], [2.106, 3.243, 4.36], [3.264, 9.322, 6.738], [8.829, 4.211, 8.895], [10.541, 2.003, 8.808], [7.196, 6.812, 4.007], [5.927, 10.523, 7.354], [5.868, 4.635, 3.278], [9.928, 7.571, 3.317], [7.338, 9.883, 2.705], [9.42, 10.179, 0.645], [5.546, 0.072, 4.802], [7.763, 1.453, 9.337], [1.896, 8.701, 3.3], [9.172, 6.903, 8.979], [2.497, 3.074, 1.642], [1.336, 4.101, 7.161], [1.894, 0.402, 8.975], [3.569, 2.112, 6.999], [0.883, 8.813, 0.432], [5.061, 7.201, 6.71], [1.366, 1.073, 6.381], [7.184, 4.282, 0.586], [6.661, 9.215, 10.357], [1.448, 6.321, 1.647], [9.192, 0.708, 6.465], [9.905, 10.16, 3.528], [0.681, 5.647, 4.374], [4.949, 2.551, 1.087], [4.075, 8.442, 9.365], [9.288, 3.745, 6.374], [2.331, 0.236, 0.781], [1.425, 8.213, 8.43], [9.767, 6.723, 6.365], [5.001, 1.077, 9.671], [3.788, 5.895, 8.802], [3.444, 5.427, 3.638], [1.779, 0.747, 3.743], [6.214, 6.93, 1.212], [3.767, 7.973, 1.067], [2.136, 6.734, 6.156], [4.706, 10.328, 2.07], [5.722, 3.489, 8.781], [6.737, 5.24, 6.178], [4.562, 7.725, 4.034], [0.693, 5.747, 9.719], [0.189, 4.082, 1.632], [4.208, 4.746, 6.068], [0.241, 9.303, 5.964], [10.539, 1.507, 1.488], [10.236, 2.096, 4.098], [6.358, 6.209, 9.275], [7.245, 1.471, 1.433], [3.789, 5.194, 0.806], [8.785, 4.763, 3.516], [7.735, 9.115, 5.704], [7.665, 1.471, 3.994], [8.944, 6.221, 1.122], [9.77, 9.465, 8.886]], "Sn": [[0.957, 2.491, 2.805], [3.004, 7.179, 2.712], [8.109, 5.607, 10.093], [4.755, 6.726, 10.524], [0.075, 0.392, 5.045], [8.865, 0.544, 2.223], [5.863, 0.922, 2.932], [4.18, 3.81, 2.485], [5.357, 6.005, 4.821], [8.82, 2.392, 7.83], [1.784, 4.643, 0.316], [10.45, 5.744, 2.63], [7.314, 5.618, 2.299], [2.213, 4.86, 5.46], [7.316, 0.37, 5.758], [1.69, 2.256, 8.041], [5.313, 1.728, 7.783], [3.172, 7.534, 7.675], [5.428, 5.217, 7.717], [0.051, 7.761, 9.769], [6.488, 2.481, 10.573]], "Zn": [[1.573, 10.017, 7.412], [6.079, 8.992, 1.444], [5.411, 9.855, 9.138], [0.593, 7.547, 5.082], [8.196, 10.188, 9.918], [8.694, 3.095, 4.624], [2.846, 10.365, 2.593], [0.178, 8.909, 2.267], [8.238, 8.534, 3.813], [3.079, 1.695, 5.088], [3.383, 1.716, 0.084], [2.799, 9.322, 10.638], [8.441, 5.727, 5.364]]}}, "structure_relaxed_by_dft": {"cubic_cell_side_angstrom": 10.717, "positions_angstrom": {"In": [[10.348, 5.178, 7.708], [4.982, 9.042, 5.657], [9.237, 8.639, 7.065], [0.35, 0.416, 10.423]], "O": [[4.498, 2.214, 3.701], [2.327, 3.11, 9.762], [6.949, 2.168, 6.683], [2.096, 3.222, 4.335], [3.258, 9.292, 6.706], [8.813, 4.209, 8.868], [10.516, 1.996, 8.796], [7.178, 6.795, 3.992], [5.924, 10.489, 7.34], [5.854, 4.615, 3.267], [9.894, 7.55, 3.302], [7.298, 9.868, 2.711], [9.392, 10.106, 0.69], [5.513, 0.092, 4.801], [7.754, 1.447, 9.319], [1.862, 8.662, 3.314], [9.117, 6.93, 8.947], [2.483, 3.071, 1.633], [1.337, 4.078, 7.136], [1.914, 0.391, 8.954], [3.566, 2.111, 6.984], [0.906, 8.793, 0.423], [5.058, 7.177, 6.703], [1.362, 1.085, 6.366], [7.179, 4.272, 0.584], [6.653, 9.163, 10.344], [1.447, 6.299, 1.628], [9.169, 0.71, 6.458], [9.856, 10.127, 3.537], [0.672, 5.617, 4.352], [4.941, 2.544, 1.089], [4.066, 8.416, 9.331], [9.274, 3.741, 6.352], [2.308, 0.247, 0.794], [1.4, 8.169, 8.391], [9.744, 6.719, 6.343], [4.999, 1.062, 9.654], [3.766, 5.867, 8.781], [3.428, 5.405, 3.624], [1.757, 0.737, 3.734], [6.187, 6.898, 1.218], [3.756, 7.957, 1.066], [2.12, 6.705, 6.14], [4.681, 10.295, 2.062], [5.722, 3.477, 8.76], [6.737, 5.21, 6.164], [4.553, 7.697, 4.024], [0.668, 5.728, 9.685], [0.167, 4.063, 1.599], [4.199, 4.723, 6.045], [0.233, 9.283, 5.951], [10.495, 1.506, 1.46], [10.185, 2.085, 4.068], [6.337, 6.183, 9.252], [7.231, 1.47, 1.424], [3.785, 5.178, 0.794], [8.758, 4.74, 3.489], [7.702, 9.089, 5.698], [7.636, 1.477, 3.986], [8.931, 6.221, 1.103], [9.767, 9.481, 8.876]], "Sn": [[0.946, 2.481, 2.784], [2.991, 7.162, 2.707], [8.094, 5.604, 10.057], [4.739, 6.709, 10.49], [0.076, 0.397, 5.036], [8.84, 0.558, 2.231], [5.842, 0.916, 2.919], [4.161, 3.799, 2.476], [5.355, 5.978, 4.806], [8.801, 2.39, 7.811], [1.779, 4.63, 0.303], [10.42, 5.725, 2.609], [7.3, 5.597, 2.287], [2.204, 4.838, 5.436], [7.295, 0.376, 5.74], [1.693, 2.245, 8.025], [5.3, 1.714, 7.766], [3.157, 7.507, 7.651], [5.411, 5.198, 7.691], [0.044, 7.741, 9.753], [6.479, 2.482, 10.546]], "Zn": [[1.569, 9.983, 7.386], [6.056, 8.944, 1.459], [5.41, 9.82, 9.123], [0.589, 7.539, 5.044], [8.176, 10.154, 9.906], [8.652, 3.099, 4.615], [2.826, 10.322, 2.596], [0.147, 8.902, 2.238], [8.215, 8.52, 3.807], [3.082, 1.682, 5.078], [3.376, 1.702, 0.086], [2.813, 9.323, 10.6], [8.427, 5.732, 5.34]]}}, "run_times": ["r²SCAN response to a field in our DFT code, 4 runs (99 to 101 atoms): 28 to 36 s each on one H100."]}